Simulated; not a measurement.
{"formula": "MgCu2Ge", "space_group": "Cmcm", "property": "Bader charges", "method": {"name": "r²SCAN, with Bader's analysis of the density", "program": "our DFT code", "known_error": "In our tests on over 100 crystals, our DFT code's and VASP's mean charges of an element differed by 0.01 e in the median, and by about 0.3 e at most, in perchlorates, where our DFT code's match a calculation with all the electrons."}, "notes": ["A Bader charge is not an oxidation state: in a salt it's usually smaller, and in an alloy it also counts how the atoms share the space.", "Our own script averages the atoms' charges, and gives any maximum of the density on a bond between two like atoms of a non-metal or metalloid to those atoms.", "Electrons between the atoms, as in an electride, count as an atom's unless the density has a maximum there."], "values": {"mean_charges_e": {"Mg": 1.62, "Cu": -0.41, "Ge": -0.8}, "mean_basin_volumes_Å3": {"Mg": 6.1, "Cu": 16.8, "Ge": 20.3}}, "structure": {"cell": {"a": 3.909, "b": 9.165, "c": 6.707}, "sites": [["Mg", "4c", 0, 0.0608, 0.25], ["Cu", "8f", 0, 0.3648, 0.0621], ["Ge", "4c", 0, 0.7688, 0.25]], "relaxed_in": "r²SCAN", "starting_structure": "a calculated one from the Alexandria database"}, "ground_state": {"method": "r²SCAN", "program": "our DFT code", "energy_above_hull_meV_per_atom": 109, "magnetic_order": "none"}, "run_times": {"this_property": ["Our DFT code, r²SCAN single point with Bader charges (8 atoms, 800 k-points): 44 s on 4 vCPUs (Intel Xeon)."]}}